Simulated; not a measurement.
{"formula": "SrCu2(BO3)2", "space_group": "I-42m", "property": "Raman spectrum", "method": {"name": "harmonic modes at Γ, from force constants by displacements in r²SCAN, and Born charges and Raman tensors by perturbation theory in PBEsol, with Placzek's formula for a powder's areas at 532 nm and 300 K, off resonance", "program": "The DFT code, with our own scripts for the modes, their symmetries and their areas", "known_error": "In our tests on 11 magnets with a gap, ten of them with a U, half of 62 measured Raman lines were met within 1.2%, and nine in ten within 3.8%."}, "notes": ["Strongest means of largest area. Widths aren't calculated, and a narrow line may stand taller.", "At third order the DFT code takes a magnet only in a GGA without a U, whose gap is usually far too narrow, and the response may then be several times too large. So the lines' areas, the permittivity and any longitudinal frequency are unsettled, and nothing that rests on them counts as a value.", "Only a few kinds of bond are examined in naming a mode's motion, so it may also stretch others.", "The magnetic order has less symmetry than the atoms, and the modes are averaged over its domains, so any splitting that it causes is left out.", "Scattering by magnons is left out.", "The remaining notes are on the crystal's structure and ground state.", "A non-collinear magnetic order, of which none was calculated, may be lower.", "r²SCAN can choose the wrong magnetic order, or give one to a crystal that really has none."], "caution": "Some of these results are doubtful; see the notes after them.", "values": {"lines_allowed_by_symmetry": 40, "strongest_line_cm-1": null, "strongest_line_percent_of_area": null, "strongest_line_efficiency_1e-9_per_cm_per_sr": null, "total_efficiency_1e-9_per_cm_per_sr": null, "lines": [{"frequency_cm-1": 41, "symmetry": "A1", "area_percent_of_strongest": null, "kinetic_energy_and_motion": "Cu 71%, O 28%"}, {"frequency_cm-1": 80, "symmetry": "E", "area_percent_of_strongest": null, "kinetic_energy_and_motion": "Sr 55%, Cu 23%, O 18%"}, {"frequency_cm-1": 90, "symmetry": "B2", "area_percent_of_strongest": null, "kinetic_energy_and_motion": "Sr 45%, O 40%"}, {"frequency_cm-1": 108, "symmetry": "E", "area_percent_of_strongest": null, "kinetic_energy_and_motion": "O 78%, Sr 16%"}, {"frequency_cm-1": 111, "symmetry": "A1", "area_percent_of_strongest": null, "kinetic_energy_and_motion": "O 79%, B 18%; shifts BO₃ groups"}, {"frequency_cm-1": 115, "symmetry": "E", "area_percent_of_strongest": null, "kinetic_energy_and_motion": "Cu 62%, Sr 28%"}, {"frequency_cm-1": 117, "symmetry": "B1", "area_percent_of_strongest": null, "kinetic_energy_and_motion": "Cu 56%, O 36%"}, {"frequency_cm-1": 137, "symmetry": "E", "area_percent_of_strongest": null, "kinetic_energy_and_motion": "Sr 67%, Cu 17%"}, {"frequency_cm-1": 145, "symmetry": "B2", "area_percent_of_strongest": null, "kinetic_energy_and_motion": "O 57%, Sr 22%, Cu 21%; turns BO₃ groups"}, {"frequency_cm-1": 159, "symmetry": "E", "area_percent_of_strongest": null, "kinetic_energy_and_motion": "O 89%; turns BO₃ groups"}, {"frequency_cm-1": 192, "symmetry": "A1", "area_percent_of_strongest": null, "kinetic_energy_and_motion": "Cu 54%, O 37%"}, {"frequency_cm-1": 208, "symmetry": "B2", "area_percent_of_strongest": null, "kinetic_energy_and_motion": "O 52%, Cu 28%; shifts BO₃ groups"}, {"frequency_cm-1": 212, "symmetry": "E", "area_percent_of_strongest": null, "kinetic_energy_and_motion": "Cu 73%, O 26%"}, {"frequency_cm-1": 227, "symmetry": "E", "area_percent_of_strongest": null, "kinetic_energy_and_motion": "O 74%"}, {"frequency_cm-1": 265, "symmetry": "A1", "area_percent_of_strongest": null, "kinetic_energy_and_motion": "O 73%, Cu 26%; turns BO₃ groups"}, {"frequency_cm-1": 278, "symmetry": "B1", "area_percent_of_strongest": null, "kinetic_energy_and_motion": "O 99%; turns BO₃ groups"}, {"frequency_cm-1": 310, "symmetry": "E", "area_percent_of_strongest": null, "kinetic_energy_and_motion": "O 68%, B 23%; shifts BO₃ groups"}, {"frequency_cm-1": 313, "symmetry": "B2", "area_percent_of_strongest": null, "kinetic_energy_and_motion": "Cu 78%, O 20%"}, {"frequency_cm-1": 317, "symmetry": "B1", "area_percent_of_strongest": null, "kinetic_energy_and_motion": "O 48%, Cu 36%, B 16%"}, {"frequency_cm-1": 375, "symmetry": "B1", "area_percent_of_strongest": null, "kinetic_energy_and_motion": "O 95%; turns BO₃ groups"}, {"frequency_cm-1": 418, "symmetry": "E", "area_percent_of_strongest": null, "kinetic_energy_and_motion": "O 60%, Cu 31%; shifts BO₃ groups"}, {"frequency_cm-1": 438, "symmetry": "E", "area_percent_of_strongest": null, "kinetic_energy_and_motion": "O 78%, Cu 21%; turns BO₃ groups"}, {"frequency_cm-1": 439, "symmetry": "B2", "area_percent_of_strongest": null, "kinetic_energy_and_motion": "O 67%, Cu 17%, B 16%; shifts BO₃ groups"}, {"frequency_cm-1": 474, "symmetry": "A1", "area_percent_of_strongest": null, "kinetic_energy_and_motion": "O 50%, Cu 44%; stretches Cu–O"}, {"frequency_cm-1": 659, "symmetry": "E", "area_percent_of_strongest": null, "kinetic_energy_and_motion": "O 91%; bends BO₃ groups"}, {"frequency_cm-1": 660, "symmetry": "B1", "area_percent_of_strongest": null, "kinetic_energy_and_motion": "O 95%; bends BO₃ groups"}, {"frequency_cm-1": 676, "symmetry": "E", "area_percent_of_strongest": null, "kinetic_energy_and_motion": "O 91%; bends BO₃ groups"}, {"frequency_cm-1": 678, "symmetry": "B2", "area_percent_of_strongest": null, "kinetic_energy_and_motion": "B 78%, O 22%; bends BO₃ groups"}, {"frequency_cm-1": 678, "symmetry": "A1", "area_percent_of_strongest": null, "kinetic_energy_and_motion": "B 80%, O 20%; bends BO₃ groups"}, {"frequency_cm-1": 686, "symmetry": "B2", "area_percent_of_strongest": null, "kinetic_energy_and_motion": "O 88%; bends BO₃ groups"}, {"frequency_cm-1": 693, "symmetry": "A1", "area_percent_of_strongest": null, "kinetic_energy_and_motion": "O 85%; bends BO₃ groups"}, {"frequency_cm-1": 708, "symmetry": "E", "area_percent_of_strongest": null, "kinetic_energy_and_motion": "B 78%, O 22%; bends BO₃ groups"}, {"frequency_cm-1": 937, "symmetry": "E", "area_percent_of_strongest": null, "kinetic_energy_and_motion": "O 99%; stretches B–O symmetrically"}, {"frequency_cm-1": 958, "symmetry": "A1", "area_percent_of_strongest": null, "kinetic_energy_and_motion": "O 99%; stretches B–O symmetrically"}, {"frequency_cm-1": 958, "symmetry": "B2", "area_percent_of_strongest": null, "kinetic_energy_and_motion": "O 98%; stretches B–O symmetrically"}, {"frequency_cm-1": 1203, "symmetry": "B1", "area_percent_of_strongest": null, "kinetic_energy_and_motion": "B 72%, O 28%; stretches B–O antisymmetrically"}, {"frequency_cm-1": 1240, "symmetry": "E", "area_percent_of_strongest": null, "kinetic_energy_and_motion": "B 73%, O 27%; stretches B–O antisymmetrically"}, {"frequency_cm-1": 1332, "symmetry": "E", "area_percent_of_strongest": null, "kinetic_energy_and_motion": "B 75%, O 24%; stretches B–O antisymmetrically"}, {"frequency_cm-1": 1353, "symmetry": "A1", "area_percent_of_strongest": null, "kinetic_energy_and_motion": "B 72%, O 28%; stretches B–O antisymmetrically"}, {"frequency_cm-1": 1380, "symmetry": "B2", "area_percent_of_strongest": null, "kinetic_energy_and_motion": "B 72%, O 28%; stretches B–O antisymmetrically"}], "optical_modes_by_where_symmetry_allows_them": {"Raman": "9A1 + 6B1", "Raman and infrared": "9B2 + 16E", "neither Raman nor infrared": "7A2"}, "mean_electronic_permittivity_in_PBEsol": null}, "structure": {"cell": {"a": 8.999, "c": 6.682}, "sites": [["Sr", "4c", 0, 0.5, 0], ["Cu", "8i", 0.1148, 0.1148, 0.2233], ["B", "8i", 0.2042, 0.2042, 0.7581], ["O", "8i", 0.0982, 0.0982, 0.787], ["O", "16j", 0.1462, 0.328, 0.2447]], "relaxed_in": "r²SCAN", "starting_structure": "a measured one from the Crystallography Open Database"}, "ground_state": {"method": "r²SCAN", "program": "dft", "energy_above_hull_meV_per_atom": 35, "magnetic_order": "antiferromagnetic"}, "notes_on_the_results": {"notes": ["Its lines under 50 cm⁻¹ aren't counted among the strongest, in the shares or in the efficiencies. They lie close to the laser's own line, and their areas go nearly as the inverse square of an unsure frequency. As calculated, and in percent of the strongest line above 50 cm⁻¹, the area is 6 at 41 cm⁻¹.", "By the unsettled areas, the line of largest area above 50 cm⁻¹, at 192 cm⁻¹ and of symmetry A1, has an efficiency of 3403 × 10⁻⁹ per cm and steradian, and 31% of the area of all the transverse lines above 50 cm⁻¹. Together, they have 11041 × 10⁻⁹ per cm and steradian.", "In the vibration at 192 cm⁻¹, with the largest move of an atom taken as 0.1 Å, the first-order changes of length include 0.00 to +0.02 Å for Cu–O (1.92 to 1.94 Å long) and −0.02 to +0.01 Å for Sr–O (2.61 to 2.65 Å long, and changing most at 2.65).", "For the three strongest lines above 50 cm⁻¹ by the unsettled areas, the sites with at least 15% of the kinetic energy are: Cu (54%) and O2 (27%) in the A1 line at 192 cm⁻¹; O2 (62%) and O1 (36%) in the B2 line at 958 cm⁻¹; Cu (78%) and O2 (16%) in the B2 line at 313 cm⁻¹. An element's sites are numbered in the structure's order.", "With a least direct gap of only 0.68 eV in PBEsol, the Raman strengths are rough, and in our test a gap of 1.2 eV gave ZnO the wrong strongest line. They grow fast as a gap narrows, so any error in the gap shows in them, and a laser of 2.33 eV that is near the real gap, or above it, gives other strengths, by resonance.", "Polar modes are given at their transverse frequencies, with only the Raman area that is scattered within about 15 cm⁻¹ of those. Their longitudinal and oblique waves scatter at other frequencies, up to 1386 cm⁻¹, and are left out of the lines, the total and the shares.", "A separate calculation of its harmonic spectrum, by frozen waves, found no imaginary mode at its own wavevectors.", "The remaining notes are on the crystal's structure and ground state.", "Without a U, the gap in r²SCAN of a compound with moments on an open d shell can be several times too narrow."]}, "run_times": {"this_property": ["r²SCAN finite-difference Γ-point phonons with their ground state (22 atoms, 72 k-points, spin-polarised): 52 min on 16 vCPUs (AMD EPYC).", "PBEsol single point, 3 runs (22 atoms, spin-polarised): from 24 s (32 k-points) to 32 s (72 k-points) on 4 vCPUs (Intel Xeon), summing to 83 s.", "PBEsol single point (22 atoms, 144 k-points, spin-polarised): 27 s on 16 vCPUs (AMD EPYC).", "PBEsol DFPT Raman tensors and χ⁽²⁾ with their ground state (22 atoms, 4×4×4 k-mesh, 6×6×6 k-mesh for the field's response in a reduced basis, spin-polarised): 58 min on 16 vCPUs (Intel Xeon).", "PBEsol DFPT permittivity and Born charges with their ground state (22 atoms, 72 k-points, further k-points of its own for the field's response, spin-polarised): 2.8 min on 16 vCPUs (AMD EPYC).", "PBEsol single point with band energies, 2 runs (22 atoms, 144 k-points, spin-polarised): 38 s (bands at 70 k-points) and 41 s (bands at 132 k-points) on 16 vCPUs (AMD EPYC).", "Together these used 31 vCPU-hours."]}}